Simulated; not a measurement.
{"formula": "CdGa2S4", "space_group": "I-4", "property": "Seebeck coefficient against doping and temperature", "of": {"carriers": "holes"}, "method": {"name": "Boltzmann equation at a constant relaxation time, on HSE06's bands with spin–orbit coupling, as our own script fitted them to its levels and r²SCAN's", "program": "The DFT code and BoltzTraP2 26.3.1", "known_error": "In our only tests with gaps over 1 eV in r²SCAN, on three oxides and TiCoSb, whose gaps reach 2.2 eV, it fell short of all 14 measured coefficients, typically by a third."}, "notes": ["BoltzTraP2 interpolated the bands from 323 k-points that symmetry leaves distinct, and misses further points near the edges by about 2 meV.", "Each mass is that of one parabolic band with as many holes and the same conductivity or Seebeck coefficient.", "The values without an axis are for grains of all orientations side by side.", "While one sign of carrier conducts, the coefficient depends on how the relaxation time changes with energy, and not on its length. The second set of values has scattering in proportion to the density of states, which in doped crystals missed measurements by more, nearly always falling short, and sometimes had the wrong sign.", "Doping only moves the Fermi level in the static crystal's bands, which is crude at 10²¹ per cm³. Phonon drag and polarons are left out, and whether the crystal can be so doped or so heated isn't calculated.", "The remaining notes are on the crystal's structure and ground state.", "The gap in r²SCAN is typically 20 to 30% too narrow, by our tests."], "caution": "Some of these results are doubtful; see the notes after them.", "structure": {"cell": {"a": 5.6, "c": 10.198}, "sites": [["Cd", "2a", 0, 0, 0], ["Ga", "2b", 0, 0, 0.5], ["Ga", "2c", 0, 0.5, 0.25], ["S", "8g", 0.2332, 0.2271, 0.6354]], "relaxed_in": "r²SCAN", "starting_structure": "a measured one from the Crystallography Open Database"}, "values": {"net_doping_per_cm3": [1e+18, 1e+19, 1e+20, 1e+21], "seebeck_coefficient_microvolt_per_K": {"300 K": [652, 454, 263, 106], "600 K": [751, 553, 356, 171], "900 K": [801, 602, 404, 212]}, "seebeck_coefficient_with_scattering_by_density_of_states_microvolt_per_K": {"300 K": [561, 365, 184, 56], "600 K": [676, 478, 283, 110], "900 K": [741, 543, 346, 162]}, "seebeck_coefficient_by_axis_microvolt_per_K": {"a": {"300 K": [646, 449, 259, 103], "600 K": [747, 549, 352, 168], "900 K": [797, 599, 402, 209]}, "c": {"300 K": [661, 464, 272, 110], "600 K": [759, 560, 364, 177], "900 K": [806, 607, 409, 216]}}, "conductivity_over_relaxation_time_1e18_per_ohm_m_s": {"300 K": [0.022, 0.22, 2.2, 20], "600 K": [0.018, 0.18, 1.8, 17], "900 K": [0.015, 0.15, 1.5, 14]}, "conductivity_over_relaxation_time_by_axis_1e18_per_ohm_m_s": {"a": {"300 K": [0.022, 0.22, 2.1, 19], "600 K": [0.017, 0.17, 1.7, 15], "900 K": [0.014, 0.14, 1.3, 12]}, "c": {"300 K": [0.024, 0.24, 2.4, 23], "600 K": [0.021, 0.21, 2.1, 19], "900 K": [0.017, 0.17, 1.7, 16]}}, "fermi_level_below_the_valence_band_top_eV": {"300 K": [-0.12, -0.06, 0.0, 0.1], "600 K": [-0.32, -0.2, -0.08, 0.06], "900 K": [-0.54, -0.36, -0.18, 0.01]}, "conductivity_mass_in_electron_masses": {"300 K": [1.3, 1.3, 1.3, 1.4], "600 K": [1.5, 1.5, 1.5, 1.7], "900 K": [1.9, 1.9, 1.9, 2.1]}, "seebeck_mass_in_electron_masses": {"300 K": [3.4, 3.4, 3.5, 3.8], "600 K": [3.7, 3.7, 3.7, 3.7], "900 K": [3.6, 3.6, 3.6, 3.5]}, "highest_power_factor_over_relaxation_time_1e10_W_per_m_K2_s": {"300 K": 23, "600 K": 48, "900 K": 61}, "doping_at_that_power_factor_per_cm3": {"300 K": 7e+20, "600 K": 1e+21, "900 K": 1e+21}, "seebeck_coefficient_at_that_power_factor_microvolt_per_K": {"300 K": 130, "600 K": 171, "900 K": 212}, "gap_of_these_bands_eV": 3.28}, "ground_state": {"method": "r²SCAN", "program": "dft", "energy_above_hull_meV_per_atom": 0, "magnetic_order": "none"}, "notes_on_the_results": {"notes": ["The bands are r²SCAN's, corrected by a fit to HSE06's own levels at 55 k-points. Near the edges the fit misses a point that is left out of it by about 2 meV, on average.", "The bands have a gap of 3.28 eV, against a gap of 2.71 eV in r²SCAN with spin–orbit coupling.", "Within 0.3 eV of their top, the valence bands have maxima at Γ (one valley, shared by 2 bands) and at Γ (one valley, 0.10 eV lower).", "The highest power factor is sought among the dopings of 10¹⁷ to 10²¹ per cm³ that give the coefficient the carriers' own sign, and leave the Fermi level within 0.5 eV of the gap. At 600 and 900 K it is still rising at one of those limits.", "The remaining notes are on the crystal's structure and ground state.", "Learned potentials relaxed some other structures of this formula and put them higher, and DFT didn't calculate them, so one may still be lower."]}, "run_times": {"this_property": ["r²SCAN+SOC single point with band energies, 4 runs (7 atoms, 4×4×4 k-mesh): from 13 s (bands at 39 k-points) to 22 s (bands at 130 k-points) on 16 vCPUs (AMD EPYC), summing to 76 s.", "r²SCAN+SOC single point with band energies (7 atoms, 4×4×4 k-mesh, bands at 8 k-points): 17 s on 4 vCPUs (AMD EPYC).", "Gaussian-process model of a hybrid's correction to the bands, 3 runs: 2 s each on 4 vCPUs, summing to 6 s.", "HSE06+SOC single point with band energies, 2 runs (7 atoms, 32 k-points, light settings): 72 s (bands at 20 k-points) and 97 s (bands at 27 k-points) on 16 vCPUs (AMD EPYC).", "BoltzTraP2, band interpolation and Boltzmann transport (7 atoms, 12 bands, 323 irreducible k-points): 6 s on 4 vCPUs (AMD EPYC).", "BoltzTraP2, band interpolation and search for valleys (7 atoms, 12 bands, 323 irreducible k-points): 3 s on 4 vCPUs (AMD EPYC).", "Together these used 67 vCPU-minutes."]}}